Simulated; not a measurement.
{"formula": "CaAgAs", "space_group": "P6_3mc", "property": "relaxed structure and formation energy", "method": {"name": "r²SCAN", "program": "dft", "known_error": "On compounds other than oxides and halides in our tests, it missed measured formation enthalpies by 0.06 eV per atom and volumes by 1.6% on average. Its competing phases and elements may have used any of our builds. Put on one zero, their energies agreed within 0.13 meV per atom in nine of ten, but about one magnetic run in fifty ended in another state."}, "notes": ["The hull is built from a list of measured and predicted phases of these elements, in the same method. Most of those were relaxed by a learned potential and then loosely by DFT, which in a few left the potential's cell as it was.", "In our tests the cohesive energies of 22 transition metals missed by 0.4 eV per atom on average, and a compound carries its elements' errors in proportion.", "The formation energy is relative to fcc Ca, fcc Ag and black As (not its usual form)."], "caution": "Some of these results are doubtful; see the notes after them.", "values": {"formation_energy_eV_per_atom": -0.862, "energy_above_hull_meV_per_atom": 41, "cohesive_energy_eV_per_atom": 3.47, "band_gap_eV": 0.3, "gap_is_direct": true, "least_direct_gap_eV": 0.3, "density_g_per_cm3": 5.58, "volume_Å3_per_atom": 22.12, "magnetic_order": "none", "dimensions_of_bonding": 3, "is_polar": true, "nearest_neighbours_Å": {"Ag–As": 2.6, "Ca–As": 3.08}, "neighbours": {"Ca": "6 As (3 at 3.08 and 3 at 3.36 Å) and 6 Ag (3 at 3.13 and 3 at 3.30 Å) [CaAs₆ octahedron, angles 83 to 93°]", "Ag": "4 As (3 at 2.60 and 1 at 3.47 Å) and 6 Ca (3 at 3.13 and 3 at 3.30 Å)", "As": "4 Ag (3 at 2.60 and 1 at 3.47 Å) and 6 Ca (3 at 3.08 and 3 at 3.36 Å)"}, "shortest_distances_of_other_pairs_Å": {"Ca–Ca": 3.84}, "lowest_mixture_of_other_formulas": [{"formula": "CaAs", "space_group": "P-62m", "share_of_atoms": 0.667, "formation_energy_eV_per_atom": -1.288, "structure_is_from": "the Materials Project"}, {"formula": "Ag", "share_of_atoms": 0.333}], "energy_above_that_mixture_meV_per_atom": -3}, "measured": ["Measured on CaAgAs (P-62m): volume 21.32 Å³/atom (diffraction)."], "structure": {"cell": {"a": 4.466, "c": 7.684}, "sites": [["Ca", "2a", 0, 0, 0], ["Ag", "2b", "1/3", "2/3", 0.232], ["As", "2b", "1/3", "2/3", 0.7798]], "relaxed_in": "r²SCAN", "before_relaxation": {"source": "a calculated one from the Open Quantum Materials Database", "space_group": "P6_3mc", "cell": {"a": 4.505, "c": 7.452}, "sites": [["Ca", "2a", 0, 0, 0], ["Ag", "2b", "1/3", "2/3", 0.2176], ["As", "2b", "1/3", "2/3", 0.7947]]}}, "notes_on_the_results": {"notes": ["DFT reaches this structure both by itself and after a learned potential has taken the relaxation's first steps. No distortion of lower symmetry was looked for, except any that an order of spins or orbitals brings, so the crystal may be unstable against one.", "With a gap as narrow as this crystal's, r²SCAN can put the wrong valley lowest, as it does in Ge.", "Through its 6 As, Ca shares faces with 2 Ca and 3 Ag, edges with 6 Ca and 3 Ag, and corners with 12 Ca (Ca–As–Ca 132°) and 9 Ag. Through its 4 As, Ag shares faces with 3 Ca, edges with 3 Ca, and corners with 9 Ca and 12 Ag (Ag–As–Ag 98 to 118°).", "The crystal lies 41 meV per atom above another structure of this formula, a measured one (COD 7209305) in space group P-62m. That structure has a formation energy of −0.902 eV per atom and 21.4 Å³ per atom, and is listed with 9 atoms in its primitive cell. On its own mesh of k-points, that structure's gap is 0.3 eV in r²SCAN (a full calculation, which looks between those k-points, may find it up to 1 eV narrower, or closed).", "The relaxed crystal is itself among the listed phases, one built by analogy with a form of CaAgBi.", "No moments survive from a start with parallel spins.", "The band gap is direct, at Γ.", "In r²SCAN, a gap as narrow as this crystal's is often half the real one, or less."]}, "run_times": {"relaxation_and_ground_state": ["The learned potential PET-MAD, first guess at the structure, which DFT may not use (6 atoms): 15 s on 4 vCPUs (AMD EPYC).", "r²SCAN single point, 7 runs (6 atoms): from 6 s (144 k-points, light settings) to 13 s (600 k-points) on 4 vCPUs (Intel Xeon), summing to 66 s.", "r²SCAN relaxation, 2 runs (6 atoms): 9 s (75 k-points, 6 steps) and 18 s (196 k-points, 7 steps) on 4 vCPUs (Intel Xeon).", "r²SCAN single point with band energies, 2 runs (6 atoms, 196 k-points): 8 s (bands at 3 k-points) and 19 s (bands at 90 k-points) on 4 vCPUs (Intel Xeon).", "Together these used 9.0 vCPU-minutes."]}}